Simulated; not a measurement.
{"formula": "ZnS", "space_group": "P6_3mc", "property": "elastic stiffness", "method": {"name": "r²SCAN, from the stresses under strains of about 1% with the atoms relaxed, at 0 K", "program": "dft", "known_error": "In our tests of r²SCAN on semiconductors and insulators without moments, the bulk modulus was typically 6% from the measured one (167 crystals), and the shear modulus 4%, mostly too high (57)."}, "notes": ["The constants are the independent ones, in Voigt's notation, with x along a and y in the plane of a and b.", "The first three moduli are a polycrystal's, as Hill's means of Reuss's and Voigt's bounds, and they give the sound speeds and the Debye temperature. The hydrostatic bulk modulus is a single crystal's, in the limit of zero pressure. The minimum conductivity is Cahill's estimate of what vibrations alone would carry in the same solid fully disordered, at high temperature, and isn't the crystal's.", "An elastically stable crystal can still have unstable vibrations.", "The remaining notes are on the crystal's structure and ground state.", "The gap in r²SCAN is typically 20 to 30% too narrow, by our tests."], "values": {"bulk_modulus_GPa": 78.5, "shear_modulus_GPa": 35.8, "young_modulus_GPa": 93.2, "poisson_ratio": 0.3, "elastically_stable": true, "elastic_constants_GPa": {"C11": 130, "C12": 60.2, "C13": 45.2, "C33": 146, "C44": 30.9}, "density_g_per_cm3": 4.13, "hydrostatic_bulk_modulus_GPa": 78.5, "bulk_modulus_bounds_GPa": [78.5, 78.5], "shear_modulus_bounds_GPa": [35.2, 36.3], "universal_anisotropy_index": 0.16, "bulk_over_shear_modulus": 2.2, "young_moduli_along_x_y_z_GPa": [97.5, 97.5, 124], "linear_compressibilities_along_x_y_z_per_TPa": [4.26, 4.26, 4.22], "longitudinal_sound_speed_km_per_s": 5.53, "transverse_sound_speed_km_per_s": 2.94, "mean_sound_speed_km_per_s": 3.29, "debye_temperature_K": 363, "minimum_lattice_thermal_conductivity_W_per_m_K": 0.87}, "measured": ["Measured on ZnS (F-43m): Debye temperature 346 K (from elastic constants, from measured elastic constants).", "Measured on ZnS (zincblende, F-43m): Debye temperature 300 K (300 K).", "Measured on ZnS (phase not stated): Poisson's ratio 0.29 (CVD).", "Measured on ZnS (phase not stated): Poisson's ratio 0.3.", "Measured on ZnS (F-43m): Poisson's ratio 0.32 (295 K, Voigt-Reuss-Hill average of measured elastic constants).", "Measured on ZnS (phase not stated): Young's modulus 74.5 GPa.", "Measured on ZnS (F-43m): Young's modulus 74.5 GPa (Cleartran).", "Measured on ZnS (zincblende, F-43m): Young's modulus 75 GPa.", "Measured on ZnS (zincblende, F-43m): bulk modulus 76 GPa.", "Measured on ZnS (phase not stated): bulk modulus 76.9 GPa.", "Measured on ZnS (phase not stated): bulk modulus 77.6 GPa.", "Measured on ZnS (wurtzite, P63mc): density 4 g/cm³.", "Measured on ZnS (hexagonal, P63mc): density 3980 kg/m³, or 3.98 g/cm³ (298 K).", "Measured on ZnS (phase not stated): longitudinal speed of sound 5.51 km/s.", "Measured on ZnS (β, F-43m): longitudinal speed of sound 5.51 km/s.", "Measured on ZnS (F-43m): longitudinal speed of sound 5.398 km/s (295 K, Voigt-Reuss-Hill average of measured elastic constants).", "Measured on ZnS (F-43m): shear modulus 30.9 GPa (isotropic average of measured elastic constants).", "Measured on ZnS (sphalerite, F-43m): shear modulus 32.3 GPa (isotropic polycrystal average).", "Measured on ZnS (sphalerite, F-43m): shear modulus 31.5 GPa (298 K).", "Measured on ZnS (sphalerite, F-43m): transverse speed of sound 2.56 km/s (mean value for mineral).", "Measured on ZnS (F-43m): transverse speed of sound 2.776 km/s (295 K, Voigt-Reuss-Hill average of measured elastic constants).", "Measured on ZnS (F-43m): transverse speed of sound 2.78 km/s (from the shear modulus and density)."], "structure": {"cell": {"a": 3.811, "c": 62.244}, "sites": [["Zn", "2a", 0, 0, 0], ["Zn", "2a", 0, 0, 0.15], ["Zn", "2a", 0, 0, 0.2999], ["Zn", "2b", "1/3", "2/3", 0.05], ["Zn", "2b", "1/3", "2/3", 0.1999], ["Zn", "2b", "1/3", "2/3", 0.3499], ["Zn", "2b", "1/3", "2/3", 0.45], ["Zn", "2b", "1/3", "2/3", 0.6], ["Zn", "2b", "1/3", "2/3", 0.7499], ["Zn", "2b", "1/3", "2/3", 0.9], ["S", "2a", 0, 0, 0.0375], ["S", "2a", 0, 0, 0.1874], ["S", "2a", 0, 0, 0.3374], ["S", "2b", "1/3", "2/3", 0.0875], ["S", "2b", "1/3", "2/3", 0.2374], ["S", "2b", "1/3", "2/3", 0.3874], ["S", "2b", "1/3", "2/3", 0.4875], ["S", "2b", "1/3", "2/3", 0.6375], ["S", "2b", "1/3", "2/3", 0.7874], ["S", "2b", "1/3", "2/3", 0.9375]], "relaxed_in": "r²SCAN", "starting_structure": "a calculated one from the Materials Project"}, "ground_state": {"method": "r²SCAN", "program": "dft", "energy_above_hull_meV_per_atom": 0, "magnetic_order": "none"}, "run_times": {"this_property": ["r²SCAN relaxation in a fixed cell for the elastic constants, 5 runs (40 atoms, 64 k-points): from 22 s (1 step) to 2.0 min (4 steps) on 16 vCPUs (AMD EPYC), summing to 6.1 min."]}}